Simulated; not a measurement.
{"property": "XPS core-level shifts at a defect", "host": "bulk hexagonal BN", "formula": "BN", "space_group": "P6_3/mmc", "defect": "a vacancy of N", "symbol": "v_N(-1)", "charge": -1, "series": ["Core-level shifts of the host's atoms around native defects in bulk hexagonal BN"], "method": "Every value is calculated by DFT, and not measured, in the plane-wave PAW program VASP 6.6.1. The cell has 168 sites, on the measured lattice (Wyckoff, Crystal Structures, volume 1, 1963), with one mean-value k-point, a cutoff of 410 eV and the PAW files B_GW and N. The start is the lowest state of this charge in an earlier search of many sites, shapes and spins, in r²SCAN and HSE06. Its relaxation is in the meta-GGA r²SCAN, as a closed shell. That state's bonds, charges and core levels are used to choose at most three atoms, within 5.5 Å of the defect. On that structure, r²SCAN, the screened hybrid HSE06 and the GGA PBEsol give each one's binding energy as the difference of two total energies (ΔSCF), without and with a whole core hole. Its electron leaves the cell, the valence electrons relax, and the atoms and the other core electrons are held. The hole has no spin, and there is no spin–orbit coupling. Such an energy holds a constant of the PAW file, so only its shift is given, from a reference in the same supercell. Our own code aligns each cell with the perfect one by its far atoms' core levels, and takes out the potential of a charged defect's images, as Kumagai and Oba's point charges (Phys. Rev. B 89, 195205) in the crystal's calculated static permittivity. Bader charges are from critic2, with the smooth valence density summed in the whole density's basins, so they can differ from all-electron ones. The warm-ups start from neutral atoms' density, which in a charged cell draws a harmless warning from VASP's mixer (BRMIX).", "definitions": "A positive shift is to a higher binding energy. It's that between two peaks of one sample, with one Fermi level, in the limit of few defects. A defect that moves the Fermi level also moves all the peaks together, which isn't counted. A charged defect's own potential is counted, with no screening by free carriers or by a nearby defect of the other sign. The initial-state part is from the Kohn–Sham core level in the ground state, and the screening part is the rest, which is negative where the electrons screen the hole better than at the reference. The final state is the one that an SCF with a closed shell reached, and there are no satellites, widths or intensities. Few atoms lie beside a dilute defect, so a shift doesn't show that its peak could be seen. A small v is a vacancy.", "lab_check": "This method missed its lab check, whose mark was a mean miss of 25%. On 36 shifts of a host's atom with one or two known bonds changed, r²SCAN's mean miss was 0.63 eV, or 56% of the measured shifts' mean size (59% in HSE06 and 52% in PBEsol). Of the 34 that were measured at 0.3 eV or more, it gave 33 the right sign and 1 almost no shift, but it gave the smaller shift of Si–H in silicon the wrong sign. All are lines of O, C, Si, Ge or As, so no metal's line was checked, and none was measured at a lone defect in a bulk crystal. They are of the same bond at a surface, at an interface or in a film, where its strain, screening and charge differ. Our shift was too large in 13 of the 14 where our defect was charged (mostly O–H), and too small in 15 of the 22 where it was neutral. On 6 shifts between two forms of a guest, mostly in heavily doped or implanted samples, r²SCAN's mean miss was 2.55 eV (89%), with every sign right. Most of that miss is from two shifts in SiO₂ between forms of opposite charge, which it made about 2.5 times too large.", "known_error": "In our tests in r²SCAN, a cell about twice as large moved 35 shifts at 16 charged defects by a mean 0.02 eV (1.5% of their mean size) and at most 0.08, and 12 shifts at 6 neutral ones by a mean 0.04 eV (6%) and at most 0.15, at a deep defect in silicon. A cutoff of 600 eV with harder PAW files for the light elements moved 20 shifts by a mean 0.01 eV (0.7%). Like atoms' core levels in the perfect cells differ by up to 0.04 eV, and mostly by under 0.01, so a shift of under 0.1 eV means little. Searching 61 defects again, with three times the random moves, found a lower state at 7 of their 183 stable charges (4%).", "notes": ["Any electrons in the empty site are counted in its neighbours' Bader charges, and can be shared out unevenly among like atoms, so only their sum is reliable.", "In our test on one pair of gas molecules, the frozen core of this PAW file for B made the B 1s shift 7% larger than all-electron ΔSCF's in PySCF."], "lines": [{"line": "B 1s", "atom": "B1", "which": "the B whose bonds the defect changes most, or one of several such, which is on or near a site of its own, 1.1 Å from the nearest part of the defect", "neighbours_in_r²SCAN": "2 N at 1.57 Å and 2 B at 2.03 to 2.06 Å", "Bader_charge_in_r²SCAN_e": 1.17, "against": "the line of B in the perfect crystal", "shift_eV": {"r²SCAN": -1.91, "HSE06": -1.89, "PBEsol": -1.64}, "agreement_between_methods": "The three methods agree on the sign. They span 0.27 eV, or 15% of their mean size.", "parts_in_r²SCAN_eV": {"initial_state": -0.62, "screening": -1.29}, "alignment_and_images_included_in_r²SCAN_eV": -0.75, "reference_sites_in_r²SCAN": [{"neighbours": "3 N at 1.45 Å", "Bader_charge_e": 2.22}]}, {"line": "N 1s", "atom": "N8", "which": "of the N at and around the defect, the one with the largest initial-state shift, which is on or near a site of its own, 2.5 Å from the nearest part of the defect", "neighbours_in_r²SCAN": "3 B at 1.43 to 1.48 Å", "Bader_charge_in_r²SCAN_e": -2.23, "against": "the line of N in the perfect crystal", "shift_eV": {"r²SCAN": -1.32, "HSE06": -1.33, "PBEsol": -1.23}, "agreement_between_methods": "The three methods agree on the sign. They span 0.10 eV, or 8% of their mean size.", "parts_in_r²SCAN_eV": {"initial_state": -1.11, "screening": -0.21}, "alignment_and_images_included_in_r²SCAN_eV": -0.73, "reference_sites_in_r²SCAN": [{"neighbours": "3 B at 1.45 Å", "Bader_charge_e": -2.22}]}, {"line": "B 1s", "atom": "B11", "which": "of the B at and around the defect, the one with the largest initial-state shift, which is on or near a site of its own, 2.9 Å from the nearest part of the defect", "neighbours_in_r²SCAN": "3 N at 1.43 to 1.45 Å", "Bader_charge_in_r²SCAN_e": 2.21, "against": "the line of B in the perfect crystal", "shift_eV": {"r²SCAN": -1.77, "HSE06": -1.79, "PBEsol": -1.71}, "agreement_between_methods": "The three methods agree on the sign. They span 0.08 eV, or 5% of their mean size.", "parts_in_r²SCAN_eV": {"initial_state": -1.43, "screening": -0.34}, "alignment_and_images_included_in_r²SCAN_eV": -0.73, "reference_sites_in_r²SCAN": [{"neighbours": "3 N at 1.45 Å", "Bader_charge_e": 2.22}]}], "structure_in_r²SCAN": {"shape": "A 3-fold site of N is empty.", "largest_force_eV_per_Å": 0.03, "triplet_above_the_closed_shell_at_this_structure_and_k_point_eV": 1.83, "nearest_and_most_shifted_atoms": {"columns": "atom, x, y and z (Å from the defect's middle), Bader charge (e), and initial-state shift (eV; B 1s and N 1s) from its own site in the perfect crystal, or for one of the defect's own atoms from its reference", "rows": ["B1 0.938 -0.567 -0.010 +1.17 -0.62", "B2 0.092 1.252 -0.329 +1.33 -0.73", "B3 -1.081 -0.758 0.339 +1.34 -0.71", "N4 -1.187 2.044 -0.192 -2.21 -0.77", "N5 2.392 0.006 0.172 -2.19 -1.07", "N6 -2.402 -0.049 0.190 -2.21 -0.77", "N7 1.162 -2.114 -0.178 -2.19 -1.04", "N8 1.258 2.117 -0.063 -2.23 -1.11", "N9 -1.233 -2.199 0.075 -2.23 -1.07", "B10 -2.445 1.376 -0.002 +2.20 -1.01", "B11 2.501 1.425 0.072 +2.21 -1.43", "B12 -0.009 -2.924 -0.070 +2.20 -1.39", "B13 0.004 0.001 -3.316 +2.22 -0.65", "B14 -0.001 -0.007 3.321 +2.22 -0.65", "N15 -1.251 -0.724 -3.318 -2.22 -0.68", "N16 0.000 1.442 3.322 -2.22 -0.67", "B17 1.252 3.555 -0.048 +2.21 -0.85"]}, "primitive_cell_Å": ["2.5040 0.0000 0.0000", "-1.2520 2.1685 0.0000", "0.0000 0.0000 6.6610"], "supercell_matrix": [[-2, 3, -1], [-2, 3, 1], [5, 3, -1]], "nearest_image_Å": 12.8}, "run_times": ["r²SCAN relaxation in VASP, with core levels and a triplet's single point (167 atoms): 421 s on 16 vCPUs (Intel Xeon).", "r²SCAN relaxation of the perfect cell in VASP, with core levels (168 atoms): 107 s on 16 vCPUs (AMD EPYC).", "r²SCAN single point in VASP, and its Bader charges in critic2, 2 runs (167 to 168 atoms): 194 to 213 s each on 16 vCPUs (AMD EPYC).", "r²SCAN single points without a core hole and with each, in VASP, from a semilocal warm-up, 3 runs (167 to 168 atoms): 460 to 651 s each on 16 vCPUs (AMD EPYC, Intel Xeon).", "HSE06 single point without a core hole, in VASP, from a semilocal warm-up, 2 runs (167 to 168 atoms): 379 to 569 s each on 16 vCPUs (AMD EPYC, Intel Xeon).", "HSE06 single point with a core hole, in VASP, from a semilocal warm-up, 5 runs (167 to 168 atoms): 361 to 460 s each on 16 vCPUs (AMD EPYC).", "PBEsol single points without a core hole and with each, in VASP, from a semilocal warm-up, 3 runs (167 to 168 atoms): 134 to 212 s each on 16 vCPUs (AMD EPYC).", "PBEsol single point without a core hole, in VASP, from a semilocal warm-up (168 atoms): 57 s on 16 vCPUs (AMD EPYC)."]}